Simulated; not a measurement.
{"film": "amorphous In–Zn oxide (In:Zn = 1:1)", "defect": "one added H", "series": "Added H atoms in amorphous In–Zn oxide (In:Zn = 1:1), from site to site", "method": "Plane-wave PAW DFT in our DFT code, at the one k-point (¼, ¼, ¼) and at the film's own fixed lattice. r²SCAN found the structures, with the middle of a smooth cutoff at 330 eV in the searches and then at 540 eV. HSE06, DD-PBE0 and HISS are single points at those structures, at 510 eV. DD-PBE0 has 1/ε∞ = 0.248 of exact exchange, by the film's calculated ε∞, and HISS is a double range-separated hybrid. An even number of electrons was relaxed without spin, and then tested for a lower magnetic state in r²SCAN, but in the hybrids only at saddles with a narrow gap. \"HSE06, relaxed\" is no single point, but has each structure converged again in HSE06. At each charge DFT relaxed starting structures about the site, and for a full shell that stayed there a learned potential proposed more. The lowest form at the site was taken, which needn't be the lowest in the cell. Where hops were searched, it then settled, step by step, into any lower minimum that it reaches with its electrons kept, either over less than 0.2 eV or, if that minimum is no hop away, by a way no higher than its lowest hop. Values are for the settled form unless they say otherwise. H was searched throughout one sphere, of radius 3.5 Å about an O, so its forms lie at different places. At +1 it's a hydroxyl. At −1 it was searched as H⁻ on metal, and separately as a hydroxyl beside two electrons that metals trap within 4.2 Å of the H, and a level takes the lower of those in each method unless it says otherwise. That second search mostly began by drawing two metals together as the O between them made way. It had no learned potential, hops or settling, so how fast its form arises is unknown, and charge 0 wasn't started from it. A hop moves an O or H by over 1.5 Å to another site, or changes what an H is bonded to. It keeps any trapped electrons at every minimum and saddle on its way, and in r²SCAN has a barrier back of at least 0.15 eV. Its barrier is r²SCAN's highest saddle over the start, with no zero-point energy or correction for images. Where it has several, those within 0.1 eV of that one were tested too, and some lower ones, as where its prefactor is large. Its rate adds the waiting time over any of them that lengthens the wait by a quarter or more in some method. An untested one may still be the slowest. A rate is along that one way, and counts no time in any minimum but the start. A hop's end may fall further. A single hop may be undone, so these aren't the activation energies of diffusion. Climbing-image nudged elastic bands (NEBs) ran towards the likeliest neighbouring minima. A saddle was sought at each hump, and any that converged was relaxed down both sides, until saddles, or NEBs with no hump, joined the two ends, or a few rounds had run. The lowest hops found are given, with each sort of end in turn. Rates are from harmonic transition-state theory with quantum modes and no thermal expansion, times Skodje and Truhlar's tunnelling factor for a parabolic barrier. A prefactor is one saddle's rate divided by exp(−barrier/kT), so it includes the zero-point energy, which the barrier leaves out. Every method's rate has r²SCAN's prefactor, in which any other mode within 15 cm⁻¹ of zero counts as 15. The modes are the whole cell's, at the lower cutoff. Structures and charges are r²SCAN's. In, Ga and Zn count as bonded to O within 2.65, 2.35 and 2.5 Å, and to H within 2.45, 2.2 and 2.25. A bond to O is broken or made if it passes that by 0.15 Å on both sides. Coordinates are in Å from the O, the vacant site, the H or the middle of two H.", "film's_making": "The film is modelled by 7 cubic, periodic and stoichiometric cells of 162 atoms, with no surface and no hydrogen of their own. A learned potential cooled each from a melt, at 10 K/ps from 1,900 to 700 K, at no pressure. 5 more of this film's cells were dropped for beginning to crystallise. r²SCAN relaxed the cells to zero pressure, though a cube keeps a shear stress of about 1 GPa, and aged them: it put a vacancy (neutral, and +2) or a proton at each O, or a hydride beside each metal atom, relaxed, undid that and relaxed again, and kept any form that was over 0.04 eV lower with no O–O or metal–metal bond. A wider search can still find lower ones. A sputtered or ALD film isn't made so, and its structure may differ.", "known_errors": "At 34 sites r²SCAN's search was repeated with twice the effort and another seed. Of their 50 lowest barriers, 37 stayed within 0.05 eV. The rest moved by a median of 24%, and three several-fold, mostly as the defect began in another form. At the full cutoff and with opposite finite differences, 12 hops' r²SCAN prefactors moved by 0.08 of a decade (root mean square; 20%), but the harmonic approximation itself wasn't tested. Converged again in cells eight times as large, in r²SCAN at the lower cutoff, 61 barriers moved by 0.10 eV (root mean square; 12% of their mean), and most where the defect rearranges the film widely. Nine more had saddles whose filled level lay over r²SCAN's conduction edge or within 0.3 eV of it, and at least four of those ionised. Even with their electrons kept at the defect, the nine fell by 25% on average (17% in HSE06 at those structures), and two by over 75%. At the same structures, 31 r²SCAN barriers differed in VASP by 0.05 eV (root mean square; 6%). Against the RPA at the same structures, 36 barriers of defects with H were on average 12% lower in r²SCAN, and 7 to 8% in HSE06 and DD-PBE0, while HISS's scattered by 12%. For 24 of bare vacancies, the root mean square difference was 5% in HSE06 and DD-PBE0, 10% in r²SCAN and 14% in HISS. ", "lab_check": "We found no measurement of single hops in a film, or of H⁻'s, so only H⁺'s long-range diffusion was tested. For H⁺ in crystalline In₂O₃, HSE06's diffusivity at 450 °C was 6 times the measured one, within our bar of 30 times, but its activation energy was 44% (0.21 eV) too high, which misses our bar of 25%. In amorphous InGaZnO₄, HSE06's diffusivity (a geometric mean of eight cells) was off from four measured ones by a factor of 12 (from the logarithms' root mean square), within the bar of 30, being about 12 times too low at 100 °C and 19 times too high at 400. Its activation energy was 54% (0.44 eV) over the slope through those four, which misses the bar of 25%, and the other methods' were 46 to 68% over. The search was widened after the first comparison, in which HSE06 had a factor of 14 and 61%. The four are from one study, by way of a later paper's figure, of films rich in H whose ratio we took to be 1:1:1, and don't lie on one line: deuterium's slope up to 200 °C is 0.89 eV, and H's from 300 °C is 1.29. In crystalline ZnO, where we set no bar as measured slopes disagree, HSE06's diffusivity at 300 °C was about 85 times two measured ones, which traps may lower. Models of films' anneals and transistors' drift that were built on like calculations have missed their tests against measurements.", "cell": {"atoms": "In36 Zn36 O90", "side_Å": 12.79, "film's_density_g/cm³": 6.32}, "site": "cell 5, site 148, an O that was chosen at random, apart from its cell's others", "charges": [{"charge": "+1", "start": {"hydrogen_is": "a hydroxyl", "hydrogen": [{"nearest_O_Å": 0.975, "next_O_Å": 2.12, "between_those_O_Å": 2.64, "nearest_O's_metals": "In at 2.13 Å (6 O), In at 2.24 Å (6 O)", "Bader_charge_e": 0.6}]}, "search": "18 relaxations at neighbouring places, 45 NEBs and 49 saddles", "hops": [{"hop": "the proton moves to another O", "saddles_on_the_way": 1, "H_moves_Å": [0.91], "film's_change": {"furthest_move": "O by 0.79 Å", "move_over_0.5_Å": "2 O", "bonds_broken": "2 In–O"}, "saddle": {"its_unstable_mode_moves_most": "H", "hydrogen": [{"nearest_O_Å": 1.218, "next_O_Å": 1.24, "between_those_O_Å": 2.37, "nearest_O's_metals": "Zn at 1.88 Å (4 O), In at 2.28 Å (6 O), In at 2.34 Å (6 O)", "Bader_charge_e": 0.6}], "atoms_within_3.5_Å_of_the_moving_H_xyz": "H 0.00 0.00 0.00; O -0.21 1.20 -0.05; O 0.76 -0.97 -0.14; In 2.04 0.86 0.17; In 0.35 -0.46 -2.43; Zn -1.74 1.88 0.81; O -2.43 -1.09 -0.69; O 1.90 0.88 -1.98; In 0.87 -2.60 1.24; O -1.04 1.13 -2.77; Zn -2.63 0.48 -1.73; In 0.36 2.57 -1.85; O 2.48 0.70 2.19; Zn -1.68 -2.76 -1.25", "imaginary_wavenumber_cm⁻¹": 1081}, "end": {"hydrogen_is": "a hydroxyl", "hydrogen": [{"nearest_O_Å": 0.973, "next_O_Å": 2.17, "between_those_O_Å": 2.98, "nearest_O's_metals": "Zn at 1.89 Å (4 O), In at 2.23 Å (6 O)", "Bader_charge_e": 0.59}]}, "end_over_the_start_eV": {"r²SCAN": 0.0, "HSE06": 0.03, "DD-PBE0": 0.03, "HISS": 0.1, "HSE06, relaxed": 0.01}, "barrier_eV": {"r²SCAN": 0.4, "HSE06": 0.45, "DD-PBE0": 0.45, "HISS": 0.58, "HSE06, relaxed": 0.46}, "barrier's_range_across_methods": {"eV": 0.18, "percent_of_their_mean": 39}, "zero-point_change_eV": -0.14, "rates": {"100 °C": {"prefactor_THz": 480.0, "log10_of_the_rate_per_second": {"r²SCAN": 9.3, "HSE06": 8.6, "DD-PBE0": 8.5, "HISS": 6.8, "HSE06, relaxed": 8.5}, "range_in_decades": 2.4, "H's_rate_over_D's": 5.6}, "250 °C": {"prefactor_THz": 110.0, "log10_of_the_rate_per_second": {"r²SCAN": 10.2, "HSE06": 9.7, "DD-PBE0": 9.6, "HISS": 8.4, "HSE06, relaxed": 9.6}, "range_in_decades": 1.7, "H's_rate_over_D's": 3.2}, "400 °C": {"prefactor_THz": 51.0, "log10_of_the_rate_per_second": {"r²SCAN": 10.7, "HSE06": 10.4, "DD-PBE0": 10.3, "HISS": 9.4, "HSE06, relaxed": 10.3}, "range_in_decades": 1.4, "H's_rate_over_D's": 2.5}}}, {"hop": "the proton moves to another O", "saddles_on_the_way": 1, "H_moves_Å": [2.94], "film's_change": {"furthest_move": "In by 0.93 Å", "move_over_0.5_Å": "1 In, 2 O and 1 Zn", "bonds_broken": "2 In–O", "bonds_made": "1 In–O"}, "saddle": {"its_unstable_mode_moves_most": "H", "hydrogen": [{"nearest_O_Å": 1.194, "next_O_Å": 1.29, "between_those_O_Å": 2.45, "nearest_O's_metals": "Zn at 2.05 Å (4 O), Zn at 2.23 Å (4 O), In at 2.27 Å (7 O), In at 2.39 Å (6 O)", "Bader_charge_e": 0.6}], "atoms_within_3.5_Å_of_the_moving_H_xyz": "H 0.00 0.00 0.00; O 0.74 0.69 0.64; O -0.48 -0.70 -0.96; In 0.81 1.38 -1.53; Zn 0.19 -0.39 2.51; In -0.65 -2.53 0.04; O -0.95 -1.73 1.97; O 1.66 -2.25 0.27; In 2.78 -0.54 0.72; O -1.61 1.72 -1.74; O 2.58 -0.09 -1.41; Zn 0.72 2.32 1.88; In -1.58 -0.23 -2.75; O 0.61 3.34 -0.81", "imaginary_wavenumber_cm⁻¹": 1029}, "end": {"hydrogen_is": "a hydroxyl", "hydrogen": [{"nearest_O_Å": 0.971, "next_O_Å": 2.55, "between_those_O_Å": 2.9, "nearest_O's_metals": "Zn at 2.14 Å (4 O), In at 2.16 Å (6 O), Zn at 2.23 Å (5 O)", "Bader_charge_e": 0.57}]}, "end_over_the_start_eV": {"r²SCAN": 0.53, "HSE06": 0.62, "DD-PBE0": 0.62, "HISS": 0.65, "HSE06, relaxed": 0.64}, "barrier_eV": {"r²SCAN": 1.09, "HSE06": 1.14, "DD-PBE0": 1.15, "HISS": 1.22, "HSE06, relaxed": 1.14}, "barrier's_range_across_methods": {"eV": 0.12, "percent_of_their_mean": 11}, "zero-point_change_eV": -0.14, "rates": {"100 °C": {"prefactor_THz": 490.0, "log10_of_the_rate_per_second": {"r²SCAN": -0.1, "HSE06": -0.7, "DD-PBE0": -0.8, "HISS": -1.7, "HSE06, relaxed": -0.7}, "range_in_decades": 1.7, "H's_rate_over_D's": 5.6}, "250 °C": {"prefactor_THz": 110.0, "log10_of_the_rate_per_second": {"r²SCAN": 3.5, "HSE06": 3.1, "DD-PBE0": 3.0, "HISS": 2.3, "HSE06, relaxed": 3.1}, "range_in_decades": 1.2, "H's_rate_over_D's": 3.3}, "400 °C": {"prefactor_THz": 55.0, "log10_of_the_rate_per_second": {"r²SCAN": 5.6, "HSE06": 5.2, "DD-PBE0": 5.2, "HISS": 4.6, "HSE06, relaxed": 5.2}, "range_in_decades": 0.9, "H's_rate_over_D's": 2.5}}}, {"hop": "the proton moves to another O", "saddles_on_the_way": 2, "H_moves_Å": [3.62], "film's_change": {"furthest_move": "In by 0.98 Å", "move_over_0.5_Å": "1 In and 1 O", "bonds_broken": "1 In–O", "bonds_made": "3 In–O"}, "saddle": {"its_unstable_mode_moves_most": "H", "hydrogen": [{"nearest_O_Å": 1.207, "next_O_Å": 1.24, "between_those_O_Å": 2.43, "nearest_O's_metals": "In at 2.09 Å (5 O), In at 2.13 Å (6 O), Zn at 2.24 Å (5 O), In at 2.52 Å (6 O)", "Bader_charge_e": 0.58}], "atoms_within_3.5_Å_of_the_moving_H_xyz": "H 0.00 0.00 0.00; O 0.86 -0.65 0.54; O -1.01 0.38 -0.61; In -1.58 -1.32 0.54; In 1.47 -0.99 -1.43; O 1.88 1.37 -0.91; In -0.17 2.44 -0.64; O 0.35 2.22 1.36; In 2.20 0.87 1.19; O -0.36 -2.36 -1.16; O -1.66 -0.38 2.41; Zn -0.40 0.94 2.80; Zn 1.10 -1.94 2.36; O 1.43 0.02 3.03; O -0.61 -2.89 1.68; In -2.22 1.06 -2.39; O 0.76 -0.77 -3.32", "imaginary_wavenumber_cm⁻¹": 953}, "end": {"hydrogen_is": "a hydroxyl", "hydrogen": [{"nearest_O_Å": 0.978, "next_O_Å": 1.94, "between_those_O_Å": 2.85, "nearest_O's_metals": "Zn at 2.03 Å (4 O), In at 2.20 Å (6 O), In at 2.24 Å (6 O)", "Bader_charge_e": 0.57}]}, "end_over_the_start_eV": {"r²SCAN": 0.92, "HSE06": 1.06, "DD-PBE0": 1.06, "HISS": 1.17, "HSE06, relaxed": 1.08}, "barrier_eV": {"r²SCAN": 1.3, "HSE06": 1.36, "DD-PBE0": 1.37, "HISS": 1.47, "HSE06, relaxed": 1.34}, "barrier's_range_across_methods": {"eV": 0.16, "percent_of_their_mean": 12}, "zero-point_change_eV": -0.13, "rates": {"100 °C": {"prefactor_THz": 150.0, "log10_of_the_rate_per_second": {"r²SCAN": -3.4, "HSE06": -4.2, "DD-PBE0": -4.3, "HISS": -5.7, "HSE06, relaxed": -3.9}, "range_in_decades": 2.2, "H's_rate_over_D's": 4.8}, "250 °C": {"prefactor_THz": 39.0, "log10_of_the_rate_per_second": {"r²SCAN": 1.0, "HSE06": 0.5, "DD-PBE0": 0.4, "HISS": -0.5, "HSE06, relaxed": 0.7}, "range_in_decades": 1.6, "H's_rate_over_D's": 3.0}, "400 °C": {"prefactor_THz": 20.0, "log10_of_the_rate_per_second": {"r²SCAN": 3.6, "HSE06": 3.1, "DD-PBE0": 3.1, "HISS": 2.3, "HSE06, relaxed": 3.3}, "range_in_decades": 1.2, "H's_rate_over_D's": 2.4}}}]}, {"charge": "−1", "start": {"hydrogen_is": "H on metal", "hydrogen": [{"nearest_O_Å": 2.543, "its_metals": "In at 1.88 Å (4 O), Zn at 1.99 Å (5 O), In at 2.16 Å (5 O)", "Bader_charge_e": -0.46}]}, "search": "40 relaxations at neighbouring places, 14 NEBs and 20 saddles", "ionising": "It can give electrons to the conduction band, as it becomes a hydroxyl. In r²SCAN the lowest such way found has its top 0.92 eV over the start. That is only an upper bound, and has no rate, since the band lies well over its true edge at this k-point.", "hops": [{"hop": "H moves among the metals", "saddles_on_the_way": 1, "H_moves_Å": [3.03], "film's_change": {"furthest_move": "O by 1.37 Å", "move_over_0.5_Å": "7 O, 1 Zn and 1 In", "bonds_broken": "3 In–O and 3 Zn–O", "bonds_made": "7 In–O and 2 Zn–O"}, "saddle": {"its_unstable_mode_moves_most": "H", "hydrogen": [{"nearest_O_Å": 2.314, "its_metals": "Zn at 1.66 Å (4 O), In at 2.02 Å (5 O)", "Bader_charge_e": -0.45}], "atoms_within_3.5_Å_of_the_moving_H_xyz": "H 0.00 0.00 0.00; Zn -0.46 -0.79 1.39; In 1.94 -0.42 -0.40; O 0.78 -0.33 -2.15; O -1.34 1.17 1.50; O 1.32 -1.79 1.18; Zn -0.44 1.20 -2.21; In 0.33 2.42 1.05; O 0.69 2.50 -1.04; Zn -2.80 1.22 0.13; O 2.74 1.17 0.77; In -0.29 -2.13 -2.22; O -2.03 1.93 -1.45; O -1.84 -2.25 1.29; O -0.37 -0.60 3.36", "imaginary_wavenumber_cm⁻¹": 183}, "end": {"hydrogen_is": "H on metal", "hydrogen": [{"nearest_O_Å": 2.506, "its_metals": "Zn at 1.85 Å (4 O), In at 1.94 Å (5 O)", "Bader_charge_e": -0.48}]}, "end_over_the_start_eV": {"r²SCAN": 0.21, "HSE06": 0.33, "DD-PBE0": 0.33, "HISS": 0.35, "HSE06, relaxed": 0.35}, "barrier_eV": {"r²SCAN": 0.85, "HSE06": 0.96, "DD-PBE0": 0.96, "HISS": 0.96, "HSE06, relaxed": 0.98}, "barrier's_range_across_methods": {"eV": 0.13, "percent_of_their_mean": 14}, "zero-point_change_eV": -0.01, "rates": {"100 °C": {"prefactor_THz": 1.5, "log10_of_the_rate_per_second": {"r²SCAN": 0.7, "HSE06": -0.7, "DD-PBE0": -0.7, "HISS": -0.8, "HSE06, relaxed": -1.1}, "range_in_decades": 1.7, "H's_rate_over_D's": 1.2}, "250 °C": {"prefactor_THz": 1.6, "log10_of_the_rate_per_second": {"r²SCAN": 4.0, "HSE06": 3.0, "DD-PBE0": 3.0, "HISS": 2.9, "HSE06, relaxed": 2.7}, "range_in_decades": 1.2, "H's_rate_over_D's": 1.2}, "400 °C": {"prefactor_THz": 1.6, "log10_of_the_rate_per_second": {"r²SCAN": 5.8, "HSE06": 5.0, "DD-PBE0": 5.0, "HISS": 5.0, "HSE06, relaxed": 4.9}, "range_in_decades": 1.0, "H's_rate_over_D's": 1.2}}}, {"hop": "H moves among the metals", "saddles_on_the_way": 1, "H_moves_Å": [3.5], "film's_change": {"furthest_move": "O by 1.10 Å", "move_over_0.5_Å": "6 O, 1 Zn and 1 In", "bonds_broken": "3 In–O and 3 Zn–O", "bonds_made": "6 In–O and 2 Zn–O"}, "saddle": {"its_unstable_mode_moves_most": "H", "hydrogen": [{"nearest_O_Å": 1.95, "its_metals": "In at 1.76 Å (5 O), Zn at 1.79 Å (5 O), In at 2.44 Å (5 O)", "Bader_charge_e": -0.4}], "atoms_within_3.5_Å_of_the_moving_H_xyz": "H 0.00 0.00 0.00; In -1.30 0.53 -1.05; Zn 1.02 -1.40 -0.43; O 1.42 -0.39 1.28; O -0.56 -1.30 -1.94; O -0.72 2.30 0.16; In 0.93 1.72 1.47; In -0.67 -1.30 2.16; O -2.35 -1.20 0.65; O -0.09 -2.78 0.79; O -0.42 0.76 2.90; Zn 1.25 0.53 -2.81; O -0.28 1.75 -2.59; O 2.71 -0.01 -1.59; Zn -1.31 -2.79 -0.81", "imaginary_wavenumber_cm⁻¹": 276}, "end": {"hydrogen_is": "H on metal", "hydrogen": [{"nearest_O_Å": 2.437, "its_metals": "Zn at 1.65 Å (3 O), Zn at 1.82 Å (4 O), In at 1.98 Å (5 O)", "Bader_charge_e": -0.45}]}, "end_over_the_start_eV": {"r²SCAN": 0.17, "HSE06": 0.28, "DD-PBE0": 0.28, "HISS": 0.29, "HSE06, relaxed": 0.3}, "barrier_eV": {"r²SCAN": 0.94, "HSE06": 1.0, "DD-PBE0": 1.01, "HISS": 1.07, "HSE06, relaxed": 1.01}, "barrier's_range_across_methods": {"eV": 0.13, "percent_of_their_mean": 13}, "zero-point_change_eV": -0.01, "rates": {"100 °C": {"prefactor_THz": 13.0, "log10_of_the_rate_per_second": {"r²SCAN": 0.4, "HSE06": -0.4, "DD-PBE0": -0.5, "HISS": -1.4, "HSE06, relaxed": -0.6}, "range_in_decades": 1.8, "H's_rate_over_D's": 1.1}, "250 °C": {"prefactor_THz": 14.0, "log10_of_the_rate_per_second": {"r²SCAN": 4.1, "HSE06": 3.5, "DD-PBE0": 3.5, "HISS": 2.8, "HSE06, relaxed": 3.4}, "range_in_decades": 1.3, "H's_rate_over_D's": 1.1}, "400 °C": {"prefactor_THz": 15.0, "log10_of_the_rate_per_second": {"r²SCAN": 6.1, "HSE06": 5.7, "DD-PBE0": 5.6, "HISS": 5.1, "HSE06, relaxed": 5.6}, "range_in_decades": 1.0, "H's_rate_over_D's": 1.1}}}]}], "note_on_the_runs": "A run of rough relaxations has up to four, with the time of all and the steps of the longest.", "run_times": ["rough r²SCAN relaxations of a search, in our DFT code, 17 runs (163 atoms): 74 to 710 s each on 8 vCPUs (AMD EPYC).", "rough r²SCAN bands, with their saddles and descents, in our DFT code, 59 runs (163 atoms): 170 to 2,764 s each on 8 vCPUs (AMD EPYC, Intel Xeon).", "r²SCAN saddle search and single point, in our DFT code, 6 runs (163 atoms): 290 to 427 s each on 8 vCPUs (AMD EPYC).", "single points in HSE06, DD-PBE0, HISS, with the search for lower states, in our DFT code, 10 runs (163 atoms): 35 to 40 s each on one H200.", "HSE06 saddle search and single point, in our DFT code, 4 runs (163 atoms): 27 to 57 s each on one H200.", "r²SCAN relaxation and single point, in our DFT code, 5 runs (163 atoms): 194 to 275 s each on 8 vCPUs (AMD EPYC, Intel Xeon).", "HSE06 relaxation and single point, in our DFT code, 5 runs (163 atoms): 19 to 23 s each on one H200.", "the whole cell's rough r²SCAN force constants, by finite differences, in our DFT code, 7 runs (163 atoms): 151 to 191 s each on one H200.", "HSE06 saddle search and single point, in our DFT code (163 atoms): 32 s on one H100."]}